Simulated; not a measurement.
{"formula": "Dy3InN", "space_group": "Pm-3m", "property": "pair of antisites", "of": {"defect": "Dy and In on each other's sites", "charge": 0}, "method": {"name": "r²SCAN supercell, relaxed in a fixed cell", "program": "our DFT code", "known_error": "It wasn't checked against measurement; in our tests larger cells changed it by up to 0.52 eV, and may change it by more where the two atoms aren't neighbours or leave their sites."}, "notes": ["Two nearby atoms of unlike elements, from among Dy and In, were exchanged in a supercell of 50 atoms that repeats every 10.7 Å, and all atoms were relaxed in the fixed cell.", "The remaining notes are on the crystal's structure and ground state.", "Dy is calculated as trivalent, with its 4f electrons held in the core, so their moment and levels are left out. Its PAW file is pslibrary's, regenerated with an added f projector that was set by agreement with VASP."], "values": {"energy_to_exchange_two_nearby_atoms_eV": 5.8}, "structure": {"cell": {"a": 4.791}, "sites": [["Dy", "3c", 0, 0.5, 0.5], ["In", "1a", 0, 0, 0], ["N", "1b", 0.5, 0.5, 0.5]], "relaxed_in": "r²SCAN", "starting_structure": "a measured one from the Crystallography Open Database"}, "ground_state": {"method": "r²SCAN", "program": "our DFT code", "energy_above_hull_meV_per_atom": 0, "magnetic_order_without_4f_moments": "none"}, "notes_on_the_results": {"notes": ["The pair is Dy–In (3.39 Å), whose exchange takes 5.80 eV.", "The mean distance to the atoms that were nearest to each site goes from 2.40 to 2.56 Å with In on Dy's site (2 N) and from 3.39 to 3.38 Å with Dy on In's site (1 In and 11 Dy, which end at 3.17 to 3.50 Å).", "The final run's finer k-points raised the swap's energy by 0.08 eV, which is included. A learned potential (PET-OMat) gave DFT its first guess, and found no other low minimum by pushing the atoms around this pair, leaving aside any in which it goes back."]}, "run_times": {"this_property": ["The learned potential PET-OMat, relaxations of a supercell with an antisite pair (50 atoms, 1 defect position): 14 s on 16 vCPUs (Intel Xeon).", "Our DFT code, r²SCAN relaxation in a fixed cell, 2 runs (50 atoms, 18 k-points): 49 s (4 steps) and 80 s (6 steps) on 16 vCPUs (Intel Xeon).", "Our DFT code, r²SCAN single point, 2 runs: 30 s (5 atoms, 1,500 k-points) and 7.0 min (50 atoms, 150 k-points) on 16 vCPUs (Intel Xeon).", "Our DFT code, r²SCAN single point (5 atoms, 180 k-points): 10 s on 4 vCPUs (Intel Xeon).", "Together these used 2.6 vCPU-hours.", "Its runs, timed or not, include those on the perfect crystal."]}}